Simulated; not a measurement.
{"formula": "As2Te3", "space_group": "C2/m", "property": "relaxed structure and ground state", "method": {"name": "vdW-DF3-opt2", "program": "VASP 6.6.1", "in_general": "The crystal is relaxed with density functional theory in VASP, a plane-wave PAW code, using vdW-DF3-opt2, a nonlocal van der Waals functional, with spin. DFT starts from a learned potential's guess (PET-MAD or PET-OMat) where that lies near the starting structure, and from the starting structure too where the guess goes far. A few collinear magnetic orders are tried wherever a moment survives, and the relaxation keeps the starting symmetry unless such an order lowers it. All this is at 0 K, for perfectly ordered crystals, without zero-point energy, spin–orbit coupling or a Hubbard U. VASP gives the energies, forces and stresses, and our own optimiser moves the atoms and the cell, with the stress corrected for the finite cutoff.", "caveats": ["Spin–orbit coupling, which is left out, may narrow or close this gap. In our tests on 257 tellurides, pooled over methods from PBE and r²SCAN to hybrids and G₀W₀, it took 0.2 eV off the gap in the median, and up to 0.6."]}, "values": {"volume_Å3_per_atom": 28.5, "density_g_per_cm3": 6.21, "formation_energy_eV_per_atom": -0.011, "band_gap_eV": 0.27, "least_direct_gap_eV": 0.4, "magnetic_order": "none"}, "structure": {"cell": {"a": 14.299, "b": 4.071, "c": 9.851, "beta": 96.3}, "sites": [["As", "4i", 0.1151, 0, 0.4454], ["As", "4i", 0.2992, 0, 0.8595], ["Te", "4i", 0.1232, 0, 0.9611], ["Te", "4i", 0.2811, 0, 0.3404], ["Te", "4i", 0.471, 0, 0.7157]], "relaxed_in": "vdW-DF3-opt2", "starting_structure": "a measured one from the Crystallography Open Database", "before_relaxation": {"space_group": "C2/m", "cell": {"a": 14.337, "b": 4.015, "c": 9.887, "beta": 95.06}, "sites": [["As", "4i", 0.1129, 0, 0.4404], ["As", "4i", 0.299, 0, 0.8592], ["Te", "4i", 0.1253, 0, 0.9637], ["Te", "4i", 0.278, 0, 0.3406], ["Te", "4i", 0.4711, 0, 0.7116]]}}, "measured": ["Measured at 300 K: a = 14.337 Å, b = 4.015 Å, c = 9.887 Å and β = 95.06° (Morin et al., Inorganic Chemistry 54, 9936, 2015; COD 9017478). The relaxed volume is 0.5% larger. In the measured cell, the relaxed fractional coordinates put every atom within 0.06 Å of its measured place."], "notes_on_the_results": {"notes": ["Relaxed As₂Te₃: space group C2/m, 10 atoms in the primitive cell, 28.50 Å³ per atom, 6.21 g/cm³", "Neighbours: As1 has 5 Te (1 at 2.69, 2 at 2.78 and 2 at 3.18 Å). As2 has 6 Te (1 at 2.81, 2 at 2.84 and 3 at 2.97 Å). Te1 has 3 As (1 at 2.81 and 2 at 2.84 Å). Te2 has 5 As (1 at 2.69, 2 at 2.97 and 2 at 3.18 Å). Te3 has 3 As (2 at 2.78 and 1 at 2.97 Å).", "The strongest bonds, judged by their lengths, form chains, and the shortest contact between those is As–Te at 3.18 Å.", "DFT ends in this structure both from the starting structure and from a learned potential's guess.", "Formation energy: −0.011 eV per atom, from grey As (space group R-3m) and trigonal Te (space group P3_121).", "Magnetism: no moments survive from a start with parallel spins.", "Band gap (vdW-DF3-opt2): 0.27 eV, indirect, from a point near k = (0.08, 0, 0.27) to the zone-boundary point k = (1, 0, 0). The least direct gap is 0.40 eV, at a point near k = (0.08, 0, 0.27). Spin–orbit coupling, which is left out, may narrow or close this gap. In our tests on 257 tellurides, pooled over methods from PBE and r²SCAN to hybrids and G₀W₀, it took 0.2 eV off the gap in the median, and up to 0.6. Here k is in the reciprocal axes of the conventional cell."]}, "run_times": {"this_calculation": ["VASP, vdW-DF3-opt2 single point, 2 runs (10 atoms, 25 k-points, spin-polarised, light settings): 47 to 51 s each on 16 vCPUs (AMD EPYC).", "The learned potential PET-OMat, finite-difference Hessian to precondition DFT's relaxation, 5 runs (10 atoms): 7 to 9 s each on 4 vCPUs, summing to 40 s.", "VASP, vdW-DF3-opt2 relaxation, 5 runs (10 atoms): from 2.3 min (40 k-points, 3 steps) to 9.2 min (40 k-points, 10 steps) on 16 vCPUs, summing to 22 min.", "VASP, vdW-DF3-opt2 single point with band energies (10 atoms, 96 k-points, bands at 293 k-points): 3.9 min on 16 vCPUs (Intel Xeon).", "Together these used 7.3 vCPU-hours."]}}